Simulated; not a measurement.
{"formula": "Cs2HgSe2", "space_group": "Pbam", "property": "Seebeck coefficient against doping and temperature", "of": {"carriers": "holes"}, "method": {"name": "Boltzmann equation at a constant relaxation time, on HSE06's bands with spin–orbit coupling, as our own script fitted them to its levels and r²SCAN's", "program": "The DFT code and BoltzTraP2 26.3.1", "known_error": "In our only tests with gaps over 1 eV in r²SCAN, on three oxides and TiCoSb, whose gaps reach 2.2 eV, it fell short of all 14 measured coefficients, typically by a third. Our checks add no k-points between the lines that a note describes, so a value can occasionally be off by several times what they show, above all where many bands cross near an edge, as in a supercell."}, "notes": ["Each mass is that of one parabolic band with as many holes and the same conductivity or Seebeck coefficient.", "The values without an axis are for grains of all orientations side by side.", "While one sign of carrier conducts, the coefficient depends on how the relaxation time changes with energy, and not on its length. The second set of values has scattering in proportion to the density of states, which in doped crystals missed measurements by more, nearly always falling short, and sometimes had the wrong sign.", "Doping only moves the Fermi level in the static crystal's bands, which is crude at 10²¹ per cm³. Phonon drag and polarons are left out, and whether the crystal can be so doped or so heated isn't calculated.", "The remaining notes are on the crystal's structure and ground state.", "The gap in r²SCAN+rVV10 is typically 20 to 30% too narrow, by our tests."], "caution": "Some of these results are doubtful; see the notes after them.", "values": {"net_doping_per_cm3": [1e+18, 1e+19, 1e+20, 1e+21], "seebeck_coefficient_microvolt_per_K": {"300 K": [657, 459, 267, 103], "600 K": [746, 548, 351, 163], "900 K": [787, 589, 391, 196]}, "seebeck_coefficient_with_scattering_by_density_of_states_microvolt_per_K": {"300 K": [582, 385, 198, 66], "600 K": [694, 496, 301, 130], "900 K": [752, 554, 357, 171]}, "seebeck_coefficient_by_axis_microvolt_per_K": {"a": {"300 K": [652, 454, 262, 105], "600 K": [770, 572, 376, 199], "900 K": [820, 622, 424, 231]}, "b": {"300 K": [613, 414, 219, null], "600 K": [695, 497, 300, 118], "900 K": [750, 552, 354, 168]}, "c": {"300 K": [674, 476, 284, 110], "600 K": [744, 546, 348, 150], "900 K": [773, 574, 376, 176]}}, "conductivity_over_relaxation_time_1e18_per_ohm_m_s": {"300 K": [0.011, 0.11, 1.0, 8.6], "600 K": [0.0083, 0.083, 0.82, 7.4], "900 K": [0.007, 0.07, 0.7, 6.5]}, "conductivity_over_relaxation_time_by_axis_1e18_per_ohm_m_s": {"a": {"300 K": [0.009, 0.09, 0.87, 6.8], "600 K": [0.0075, 0.074, 0.74, 7.0], "900 K": [0.0073, 0.072, 0.72, 7.2]}, "b": {"300 K": [0.0056, 0.055, 0.51, 2.6], "600 K": [0.0029, 0.029, 0.28, 1.9], "900 K": [0.002, 0.02, 0.19, 1.6]}, "c": {"300 K": [0.017, 0.17, 1.7, 16], "600 K": [0.015, 0.15, 1.5, 13], "900 K": [0.012, 0.12, 1.2, 11]}}, "fermi_level_below_the_valence_band_top_eV": {"300 K": [-0.13, -0.07, -0.01, 0.08], "600 K": [-0.33, -0.21, -0.09, 0.05], "900 K": [-0.54, -0.36, -0.18, 0.01]}, "conductivity_mass_in_electron_masses": {"300 K": [2.6, 2.6, 2.7, 3.3], "600 K": [3.4, 3.4, 3.4, 3.8], "900 K": [4.0, 4.0, 4.0, 4.4]}, "seebeck_mass_in_electron_masses": {"300 K": [3.6, 3.6, 3.6, 3.7], "600 K": [3.5, 3.5, 3.5, 3.4], "900 K": [3.2, 3.2, 3.2, 3.1]}, "highest_power_factor_over_relaxation_time_1e10_W_per_m_K2_s": {"300 K": 10, "600 K": 20, "900 K": 25}, "doping_at_that_power_factor_per_cm3": {"300 K": 5e+20, "600 K": 9e+20, "900 K": 1e+21}, "seebeck_coefficient_at_that_power_factor_microvolt_per_K": {"300 K": 152, "600 K": 172, "900 K": 196}, "gap_of_these_bands_eV": 2.76}, "structure": {"cell": {"a": 8.221, "b": 10.265, "c": 4.734}, "sites": [["Cs", "4g", 0.1057, 0.3314, 0], ["Hg", "2b", 0, 0, 0.5], ["Se", "4h", 0.2282, 0.5933, 0.5]], "relaxed_in": "r²SCAN+rVV10", "starting_structure": "a measured one from the Crystallography Open Database"}, "ground_state": {"method": "r²SCAN+rVV10", "program": "dft", "energy_above_hull_meV_per_atom": 0, "magnetic_order": "none"}, "notes_on_the_results": {"notes": ["The bands are r²SCAN's, corrected by a fit to HSE06's own levels at 36 k-points. Near the edges the fit misses a point that is left out of it by about 3 meV, on average.", "The bands have a gap of 2.76 eV, against a gap of 2.23 eV in r²SCAN with spin–orbit coupling.", "Within 0.3 eV of their top, the valence bands have maxima at a point near k = (0.5, 0, 0.06) (2 valleys), at the zone-boundary point k = (0.5, 0, 0) (one valley, 0.02 eV lower) and at a point near k = (0.5, 0, 0.07) (2 valleys, 0.29 eV lower). Here k is in the reciprocal axes of the conventional cell. Valleys with a barrier of under 15 meV between them count as one. Where two bands cross, the interpolation can make the crossing look like a valley.", "The sums count the calculated bands' states within 1.2 eV of the band edges, with BoltzTraP2's limit on the Fermi function's argument (fd._FD_XMAX) set to 60. For the second set, our script finds the mean squared velocity at each energy in bins of 0.005 meV, on up to eight randomly shifted k-meshes.", "BoltzTraP2 interpolated the bands from 309 k-points that symmetry leaves distinct, and misses further points near the edges by about 2 meV. The crystal's lattice planes lie up to 10.3 Å apart, so each k-point near a band edge was put on a line of 12 across the zone, at right angles to those planes. As a check, the sums were repeated with lines of half as many, and with a Fourier series that is smoother from one line to the next, each time with other random shifts. That changes the given tables of Seebeck coefficients and conductivities by 5% or less, with a coefficient's size taken as at least 86 μV/K and at most 500. Any that it changes by over 5%, or doesn't give, is null, as is an axis's coefficient wherever its conductivity is. So is any mass or power factor that rests on one, or itself changes by over 10%, or whose best doping isn't settled.", "The highest power factor is sought among the dopings of 10¹⁷ to 10²¹ per cm³ that give the coefficient the carriers' own sign, and leave the Fermi level within 0.5 eV of the gap. At 900 K it is still rising at one of those limits."]}, "run_times": {"this_property": ["r²SCAN single point, 2 runs (10 atoms): 19 s (45 k-points) and 20 s (96 k-points) on 4 vCPUs (AMD EPYC).", "r²SCAN single point with band energies (10 atoms, 45 k-points, bands at 54 k-points): 10 s on 16 vCPUs (AMD EPYC).", "r²SCAN single point with band energies, 2 runs (10 atoms, 45 k-points): 16 s (bands at 16 k-points) and 19 s (bands at 7 k-points) on 4 vCPUs (AMD EPYC).", "r²SCAN+SOC single point with band energies, 6 runs (10 atoms, 45 k-points): from 10 s (bands at 4 k-points) to 36 s (bands at 59 k-points) on 16 vCPUs, summing to 2.3 min.", "Gaussian-process model of a hybrid's correction to the bands, 3 runs: 1 s each on 4 vCPUs (AMD EPYC), summing to 3 s.", "HSE06+SOC single point with band energies, 2 runs (10 atoms, 8 k-points, light settings): 1.7 min (bands at 12 k-points) and 2.8 min (bands at 18 k-points) on 16 vCPUs (AMD EPYC).", "r²SCAN+SOC single point with band energies, 2 runs (10 atoms, 45 k-points, bands at 90 k-points): 41 to 42 s each on 16 vCPUs (Intel Xeon).", "BoltzTraP2, band interpolation and Boltzmann transport, 3 runs (10 atoms, 12 bands): from 10 s (208 irreducible k-points) to 14 s (309 irreducible k-points) on 4 vCPUs (AMD EPYC), summing to 34 s.", "BoltzTraP2, band interpolation and search for valleys (10 atoms, 12 bands, 135 irreducible k-points): 2 s on 4 vCPUs (AMD EPYC).", "Together these used 2.4 vCPU-hours."]}}